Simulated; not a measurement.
{"material": "amorphous SiO₂/largely crystalline HfO₂ with an oxide layer of 75% Sm and 25% Ga", "family": "dipole layers between amorphous silica and largely crystalline hafnia", "design": {"dopant": "Sm", "codopant": "Ga", "share": 25}, "added_cations_1e14_per_cm2": {"Ga": 1.81, "Sm": 5.44}, "method": "Learned potentials made this structure. NEP89 quenched the two films, and PET-MAD relaxed them, and then, with every mass set to 25 u, melted the middle of the stack at 5000 K, held it at 3200 K for 4.5 ps, cooled it to 1400 K in 9 ps and then to 100 K, and relaxed it. r²SCAN in our DFT code at 500 eV (PAW, Γ point, dipole correction) then relaxed it for up to 12 steps, towards 0.12 eV/Å. Atoms tagged 0 stayed where the potentials put them, and those tagged 2 moved as one body. The undoped stacks' and crystalline oxides' values were calculated beforehand in our DFT code, with the same PAW files. A threshold shift is the vacuum step of a blank, which is the same stack with a layer of HfO₂, less this stack's. The learned potential is poor for open 4f shells, so it melted Y in place of Sm, and only the DFT relaxation tells the two apart. There Sm is trivalent, with its 4f electrons held in the core, so their levels are left out of the gap.", "check_against_measurements": "This method missed its check: for six elements, differences between mean shifts were 0.32 V off, where 0.25 was allowed and predicting no change gives 0.44. That supports a large change's direction, and not its size. The other quantities are unchecked. No measured shift was compared for Ga. No measured shift was compared for Sm.", "limits": "There is no silicon channel, gate metal or fixed charge, and the layer was put at the interface by hand. The potentials have no explicit long-range electrostatics. PET-MAD's energies favour large dipoles more than r²SCAN's do, so it probably exaggerates differences between layers. The slab's free faces can set its gap. The melt's height is fixed by an assumed volume for each oxide, which the added thickness mostly repeats.", "note": "This is one small glass. Its step scatters from glass to glass by 0.6 to 1.2 V, depending on the layer, so only the mean of many is a prediction. A state's shares are as our DFT code divides it among the atoms, and another division would give other shares.", "caution": "Some of these results are doubtful; see the notes after them.", "zero_of_the_shifts": "The blank only adds HfO₂ to HfO₂, which should shift nothing, yet its vacuum step lies 0.26 ± 0.05 V from that of the stack with no layer, for an unknown cause. So the zero of these shifts is unsure by about that much, and those from the blank were mostly more negative than the measured ones.", "threshold_shift_of_all_cells_V": {"mean": -0.354, "standard_error": 0.072, "cells": 126, "mean_from_the_stack_with_no_layer": -0.102}, "r2SCAN": {"vacuum_step_hafnia_less_silica_eV": -1.583, "slab_gap_eV": 4.181, "highest_filled_state_shares": {"O": 0.95, "Si": 0.03, "Hf": 0.0, "Sm": 0.02, "Ga": 0.0}, "lowest_empty_state_shares": {"O": 0.45, "Si": 0.0, "Hf": 0.5, "Sm": 0.03, "Ga": 0.01}, "threshold_shift_V": -0.034, "largest_force_left_eV_per_angstrom": 0.083, "dopants": {"Ga": {"effective_coordination_number": 3.9, "oxygen_bond_angstrom": 1.848, "share_of_its_oxygens_on_Si": 0.29, "share_of_its_oxygens_on_Hf": 0.57}, "Sm": {"effective_coordination_number": 5.3, "oxygen_bond_angstrom": 2.311, "share_of_its_oxygens_on_Si": 0.48, "share_of_its_oxygens_on_Hf": 0.43}}, "Si_O_Si_bridges": 43, "oxygens_on_one_Si": 10, "O_O_bonds": 0}, "structure_from_the_learned_potentials": {"cell_angstrom": [10.5, 10.5, 29.0], "elements": "O O O O Si O Si O O O O O Si O O Si Si Si O Si Si O O O Si O Si O O Si O O O Si O O O O O Si Si O O Si O O O O O Si Si O O O O O O Si Si O Si O O O Si Si O O Si O O Si O O Hf Hf O O O O O O O O O Hf Hf O Hf O Hf Hf Hf Hf O O Hf O Hf O O O O O O O O Hf Hf O Hf Hf Hf O O O Hf O O O O O O Hf O Hf O O O O O O Hf Hf O O O Hf O O O O Hf Hf O Sm O Sm O Sm O Sm O Sm O Ga O O Sm O Ga O O O", "tags": "10110000110111101011100100001110110111110001000101110100000011100101001011211212112221121211122221221211121222221122222121121111121221211112221211111111111111111111", "positions_angstrom": [[5.012, 5.688, 10.089], [8.443, 6.073, 7.763], [5.665, 3.709, 11.636], [4.91, 9.67, 11.804], [9.724, 2.888, 8.244], [2.887, 0.908, 7.949], [4.263, 3.494, 6.917], [10.034, 6.24, 5.753], [0.68, 8.988, 10.143], [0.772, 0.874, 11.035], [4.219, 4.968, 6.25], [9.175, 6.316, 10.467], [3.625, 1.774, 9.186], [3.173, 7.477, 10.57], [8.968, 4.648, 12.611], [7.697, 0.242, 5.774], [2.216, 3.77, 10.939], [8.454, 5.959, 6.13], [6.879, 0.818, 11.829], [2.743, 7.804, 12.085], [4.545, 3.421, 12.777], [3.634, 6.554, 8.112], [2.22, 6.694, 5.947], [0.67, 3.483, 11.299], [1.938, 1.7, 6.862], [7.77, 4.581, 5.54], [6.352, 8.117, 6.034], [4.83, 7.526, 5.89], [7.4, 4.596, 9.71], [5.844, 0.115, 10.837], [3.105, 4.132, 12.291], [3.028, 2.708, 6.161], [8.913, 8.815, 8.896], [8.771, 5.376, 9.198], [8.655, 2.882, 7.057], [9.432, 2.067, 9.65], [4.283, 9.942, 14.519], [4.034, 7.714, 13.146], [2.757, 2.341, 10.425], [10.244, 2.134, 11.084], [7.491, 9.409, 8.417], [9.236, 10.458, 5.331], [0.541, 7.594, 7.848], [0.702, 9.863, 11.517], [6.641, 9.567, 5.302], [3.904, 3.24, 8.509], [10.012, 4.357, 8.879], [6.676, 9.732, 9.756], [6.643, 8.289, 7.617], [3.543, 6.179, 9.666], [6.254, 4.986, 10.816], [2.025, 9.268, 12.288], [7.672, 0.173, 7.408], [10.036, 9.682, 12.632], [0.144, 10.117, 7.615], [0.609, 8.67, 5.447], [5.844, 3.1, 6.746], [0.024, 8.908, 8.696], [0.727, 7.261, 6.248], [7.322, 1.73, 5.222], [8.591, 6.05, 11.992], [4.795, 4.31, 14.126], [4.306, 1.907, 13.169], [1.306, 0.767, 5.69], [0.179, 10.134, 5.985], [4.997, 9.094, 13.331], [0.671, 2.4, 7.663], [8.942, 7.172, 13.108], [3.73, 6.478, 6.514], [7.495, 7.1, 5.488], [4.861, 0.994, 9.844], [7.357, 3.101, 6.128], [7.383, 5.308, 19.328], [10.023, 4.112, 17.885], [7.407, 7.105, 23.35], [0.58, 3.656, 19.509], [9.882, 7.046, 17.983], [8.555, 1.855, 23.778], [7.35, 3.305, 17.411], [8.881, 3.606, 21.965], [4.94, 1.889, 20.045], [10.056, 8.855, 20.191], [3.304, 5.351, 23.775], [0.907, 3.602, 21.772], [0.868, 8.854, 23.73], [0.705, 10.429, 19.53], [5.411, 3.814, 16.06], [8.556, 8.853, 23.778], [6.446, 3.473, 19.658], [6.155, 3.607, 21.765], [3.732, 9.051, 18.644], [3.77, 1.86, 18.275], [0.522, 7.137, 19.649], [7.407, 3.605, 23.351], [3.31, 8.858, 23.774], [6.114, 8.856, 23.719], [4.746, 8.857, 22.245], [7.324, 7.181, 17.497], [9.998, 8.855, 22.256], [3.31, 1.855, 23.774], [2.488, 0.386, 18.67], [3.626, 3.605, 21.957], [8.962, 8.621, 15.569], [4.55, 7.216, 18.22], [6.676, 5.295, 15.901], [3.631, 7.106, 21.965], [1.815, 5.882, 18.663], [4.746, 1.857, 22.244], [7.41, 0.104, 23.351], [0.866, 1.856, 23.733], [9.998, 1.856, 22.257], [2.16, 3.604, 23.355], [6.522, 0.167, 19.524], [10.338, 10.011, 17.855], [8.879, 7.108, 21.96], [6.11, 5.356, 23.722], [2.16, 7.105, 23.355], [6.157, 7.104, 21.763], [0.909, 7.108, 21.771], [4.919, 5.388, 20.089], [3.63, 0.108, 21.958], [2.011, 8.563, 19.468], [2.474, 3.384, 18.849], [2.164, 0.104, 23.356], [1.631, 7.146, 15.429], [6.321, 7.112, 19.42], [6.191, 1.965, 15.369], [10.484, 1.814, 20.002], [4.98, 0.101, 18.12], [0.862, 5.359, 23.723], [8.867, 1.726, 15.118], [8.552, 5.358, 23.774], [4.744, 5.354, 22.247], [3.681, 5.271, 18.443], [6.114, 1.858, 23.718], [4.965, 8.907, 20.133], [10.223, 5.347, 20.227], [8.232, 5.217, 17.378], [7.441, 8.841, 19.43], [8.883, 0.105, 21.965], [0.908, 0.104, 21.775], [6.158, 0.104, 21.765], [8.745, 8.868, 17.584], [9.994, 5.358, 22.25], [3.798, 2.091, 16.285], [0.228, 8.028, 14.074], [1.213, 4.34, 14.846], [9.821, 3.55, 14.147], [5.009, 3.639, 18.139], [0.761, 5.6, 16.61], [9.433, 1.982, 12.462], [8.243, 0.362, 13.363], [7.613, 0.171, 17.596], [7.515, 7.117, 14.847], [6.519, 8.809, 13.812], [7.71, 1.663, 16.522], [3.696, 5.081, 16.452], [1.67, 6.769, 12.709], [2.852, 5.608, 14.28], [7.52, 1.857, 19.795], [4.546, 1.183, 14.834], [2.418, 5.038, 9.959], [6.935, 6.06, 11.845], [9.246, 5.544, 15.633]]}, "structure_after_r2SCAN": {"cell_angstrom": [10.5, 10.5, 29.0], "elements": "O O O O Si O Si O O O O O Si O O Si Si Si O Si Si O O O Si O Si O O Si O O O Si O O O O O Si Si O O Si O O O O O Si Si O O O O O O Si Si O Si O O O Si Si O O Si O O Si O O Hf Hf O O O O O O O O O Hf Hf O Hf O Hf Hf Hf Hf O O Hf O Hf O O O O O O O O Hf Hf O Hf Hf Hf O O O Hf O O O O O O Hf O Hf O O O O O O Hf Hf O O O Hf O O O O Hf Hf O Sm O Sm O Sm O Sm O Sm O Ga O O Sm O Ga O O O", "tags": "10110000110111101011100100001110110111110001000101110100000011100101001011211212112221121211122221221211121222221122222121121111121221211112221211111111111111111111", "positions_angstrom": [[4.949, 5.634, 10.099], [8.443, 6.073, 7.763], [5.703, 3.619, 11.525], [4.828, 9.645, 11.685], [9.724, 2.888, 8.244], [2.887, 0.908, 7.949], [4.263, 3.494, 6.917], [10.034, 6.24, 5.753], [0.704, 8.964, 10.126], [0.77, 0.857, 10.98], [4.219, 4.968, 6.25], [9.143, 6.347, 10.414], [3.614, 1.772, 9.163], [3.126, 7.477, 10.486], [8.879, 4.613, 12.472], [7.697, 0.242, 5.774], [2.186, 3.745, 10.898], [8.454, 5.959, 6.13], [6.781, 0.821, 11.823], [2.689, 7.792, 11.991], [4.577, 3.322, 12.648], [3.634, 6.554, 8.112], [2.22, 6.694, 5.947], [0.652, 3.439, 11.33], [1.938, 1.7, 6.862], [7.77, 4.581, 5.54], [6.352, 8.117, 6.034], [4.83, 7.526, 5.89], [7.383, 4.597, 9.658], [5.806, 0.114, 10.791], [3.158, 4.091, 12.191], [3.028, 2.708, 6.161], [8.915, 8.829, 8.909], [8.763, 5.37, 9.176], [8.655, 2.882, 7.057], [9.412, 2.052, 9.621], [4.2, 9.85, 14.402], [4.013, 7.657, 13.013], [2.707, 2.317, 10.374], [10.219, 2.093, 11.046], [7.491, 9.409, 8.417], [9.236, 10.458, 5.331], [0.541, 7.594, 7.848], [0.714, 9.855, 11.48], [6.641, 9.567, 5.302], [3.904, 3.24, 8.509], [10.012, 4.357, 8.879], [6.67, 9.728, 9.749], [6.643, 8.289, 7.617], [3.5, 6.147, 9.644], [6.234, 4.954, 10.763], [2.043, 9.277, 12.252], [7.672, 0.173, 7.408], [10.042, 9.658, 12.568], [0.144, 10.117, 7.615], [0.609, 8.67, 5.447], [5.844, 3.1, 6.746], [0.024, 8.908, 8.696], [0.727, 7.261, 6.248], [7.322, 1.73, 5.222], [8.544, 6.049, 11.914], [4.902, 4.175, 13.999], [4.267, 1.817, 13.03], [1.306, 0.767, 5.69], [0.179, 10.134, 5.985], [4.935, 9.052, 13.193], [0.671, 2.4, 7.663], [8.918, 7.158, 13.022], [3.73, 6.478, 6.514], [7.495, 7.1, 5.488], [4.861, 1.01, 9.796], [7.357, 3.101, 6.128], [7.352, 5.19, 19.162], [9.992, 3.942, 17.723], [7.352, 6.968, 23.144], [0.557, 3.517, 19.34], [9.854, 6.914, 17.821], [8.5, 1.718, 23.572], [7.345, 3.167, 17.307], [8.826, 3.469, 21.759], [4.899, 1.73, 19.847], [9.998, 8.73, 19.967], [3.249, 5.214, 23.569], [0.852, 3.465, 21.566], [0.813, 8.717, 23.524], [0.68, 10.299, 19.317], [5.435, 3.643, 15.926], [8.501, 8.716, 23.572], [6.437, 3.335, 19.471], [6.1, 3.47, 21.559], [3.678, 8.906, 18.408], [3.729, 1.712, 18.085], [0.494, 7.006, 19.474], [7.352, 3.468, 23.145], [3.255, 8.721, 23.568], [6.059, 8.719, 23.513], [4.691, 8.72, 22.038], [7.301, 7.074, 17.337], [9.943, 8.718, 22.05], [3.254, 1.718, 23.568], [2.444, 0.249, 18.441], [3.571, 3.468, 21.751], [8.85, 8.603, 15.476], [4.522, 7.069, 18.033], [6.683, 5.134, 15.831], [3.576, 6.969, 21.759], [1.83, 5.73, 18.601], [4.691, 1.72, 22.038], [7.355, -0.033, 23.145], [0.81, 1.72, 23.526], [9.943, 1.719, 22.051], [2.105, 3.467, 23.148], [6.44, 0.034, 19.354], [10.314, 9.915, 17.643], [8.824, 6.971, 21.753], [6.055, 5.219, 23.516], [2.105, 6.968, 23.149], [6.102, 6.967, 21.557], [0.854, 6.971, 21.565], [4.902, 5.249, 19.909], [3.575, -0.029, 21.752], [1.966, 8.449, 19.27], [2.435, 3.242, 18.636], [2.11, -0.032, 23.15], [1.75, 7.126, 15.403], [6.273, 6.981, 19.233], [6.22, 1.787, 15.239], [10.457, 1.678, 19.811], [4.933, -0.045, 17.901], [0.807, 5.222, 23.517], [8.934, 1.621, 15.094], [8.497, 5.221, 23.568], [4.688, 5.218, 22.04], [3.678, 5.111, 18.291], [6.059, 1.721, 23.512], [4.882, 8.789, 19.925], [10.17, 5.211, 20.027], [8.253, 5.11, 17.243], [7.372, 8.706, 19.294], [8.828, -0.032, 21.759], [0.853, -0.033, 21.569], [6.102, -0.033, 21.559], [8.706, 8.756, 17.503], [9.939, 5.221, 22.044], [3.788, 2.002, 16.106], [0.22, 8.028, 14.084], [1.294, 4.28, 14.632], [9.826, 3.483, 14.022], [4.988, 3.475, 17.986], [0.847, 5.435, 16.478], [9.361, 1.896, 12.374], [8.156, 0.231, 13.382], [7.575, 0.04, 17.488], [7.405, 7.021, 14.738], [6.457, 8.803, 13.664], [7.744, 1.541, 16.445], [3.715, 4.934, 16.315], [1.622, 6.762, 12.609], [2.984, 5.605, 14.14], [7.47, 1.705, 19.655], [4.54, 1.084, 14.679], [2.349, 5.022, 9.923], [6.88, 6.055, 11.795], [9.264, 5.483, 15.497]]}, "notes_on_the_results": {"known_limit": "Where our DFT code holds a lanthanide's 4f shell in the core, it uses pslibrary's PAW files with an added f projector. That projector was set by agreement with VASP, so a repeat in VASP isn't wholly independent. "}, "run_times": ["melt and quench of 2 cells with the learned potential PET-MAD, 64 runs (164 atoms): 3,313 to 5,301 s each on 4 vCPUs (AMD EPYC, Intel Xeon).", "r²SCAN relaxation in our DFT code, 128 runs (164 atoms): 157 to 1,051 s each on 16 vCPUs (AMD EPYC, Intel Xeon).", "HSE06 single point in our DFT code, 4 runs (164 atoms): 526 to 1,251 s each on 16 vCPUs (AMD EPYC, Intel Xeon)."]}